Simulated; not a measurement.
{"formula": "CsGdTe2", "space_group": "P6_3/mmc", "property": "magnetic ground state among collinear orders", "method": {"name": "r²SCAN+rVV10", "program": "dft", "known_error": "On compounds whose moments are Gd's in our tests, it told rightly whether a magnet has a net moment or is an antiferromagnet in 74 of 88, and gave a net moment to 14 of the 68 antiferromagnets. Its competing phases and elements may have used any of our builds. Put on one zero, their energies agreed within 0.13 meV per atom in nine of ten, but about one magnetic run in fifty ended in another state."}, "notes": ["The moments are spins alone, and a site's is that within a sphere whose radius is about 0.4 of its atom's shortest bond.", "The values with spin–orbit coupling rest on a further run, with no atom moved and the spins started along c. All the others leave it out.", "The gap in r²SCAN+rVV10 is typically 20 to 30% too narrow, by our tests.", "With spin–orbit coupling a gap in r²SCAN+rVV10 is usually too narrow, so it needn't be nearer the real one than the gap without.", "The nearest spins form triangles, whose three spins can't all be opposed. So a non-collinear order, which this search leaves out, may be lower."], "caution": "Some of these results are doubtful; see the notes after them.", "structure": {"cell": {"a": 4.536, "c": 17.704}, "sites": [["Cs", "2c", "1/3", "2/3", 0.25], ["Gd", "2a", 0, 0, 0], ["Te", "4f", "1/3", "2/3", 0.5966]], "relaxed_in": "r²SCAN+rVV10", "starting_structure": "a calculated one from the Alexandria database"}, "values": {"magnetic_order": "antiferromagnetic", "kind_of_order_is_decided_in_this_method": true, "net_moment_μB_per_formula_unit": 0.0, "site_moments_μB": {"Gd": [7.03, -7.03]}, "with_spin_orbit": {"sizes_of_spin_moments_μB": {"Gd": 7.01}}, "without_it_on_the_same_k_points": {"sizes_of_spin_moments_μB": {"Gd": 7.03}}, "list_of_orders": [{"order": "the ground state's order (spins opposed in 2/3 of the Gd–Gd pairs at 4.54 Å and all at 8.84 Å)", "energy_meV_per_magnetic_atom": -1.5}, {"order": "spins opposed in 2/3 of the Gd–Gd pairs at 4.54 Å and half at 8.84 Å", "energy_meV_per_magnetic_atom": -1.5}, {"order": "spins opposed in 2/3 of the Gd–Gd pairs at 4.54 Å and none at 8.84 Å", "energy_meV_per_magnetic_atom": -1.4}, {"order": "spins opposed in none of the Gd–Gd pairs at 4.54 Å and all at 8.84 Å", "energy_meV_per_magnetic_atom": -0.1}, {"order": "parallel spins", "energy_meV_per_magnetic_atom": 0}]}, "ground_state": {"method": "r²SCAN+rVV10", "program": "dft", "energy_above_hull_meV_per_atom": 0}, "notes_on_the_results": {"notes": ["By their coarse meshes of k-points, the list's energies can be several meV off.", "Spins are opposed in 2/3 of the Gd–Gd pairs at 4.54 Å. The spins form alternating (102) layers, 3.6 Å apart.", "This is the lowest state found from six collinear starts. The list's distances and energies, per Gd, are from rougher runs with fewer k-points, on the structure relaxed from parallel spins. With the two compared states relaxed and with the full k-points, this state lies 1.3 meV per Gd below parallel spins. The list leaves out further states, from 0.0 up."]}}